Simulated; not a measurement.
{"series": "Ions by the loss of OH from P(OH)ₙ, in the gas", "what_changes": "the number of OH ligands, n", "about": "These values are gathered from the members' own records, and the series may have further members that aren't given here. A pair of members is compared in the methods that have both. The methods disagree on it if two put it in opposite orders, each by more than any stated margin, and it's otherwise too close to tell if one is within that margin. Signs are counted likewise. A percentage is null where the mean size is within the margin. Agreement between methods doesn't show that they're right.", "quantities": [{"quantity": "the threshold at 0 K of dissociative attachment, with the electron on what is lost, in eV"}, {"quantity": "the threshold at 0 K of dissociative ionisation, in eV", "methods_and_checks": ["A threshold is the least energy that an electron has to bring for the parts at rest, with no barrier or resonance calculated, and a negative one means that the step gives out energy. Single points in PySCF, in a triple-zeta basis with diffuse functions (quadruple zeta for CCSD(T)), on ωB97X-D3(BJ) structures, with a shared spin–orbit shift and, unless the value is vertical, zero-point energy. A member may never have been made. Each ion has the lowest form that any start reached. Other isomers weren't searched for, and may lie lower. The check that follows covers only the members that are marked as within it. On 16 measured thresholds of dissociative ionisation (of halomethanes, three hydrides and three carbonyls), ωB97M-V is off by a mean of 0.25 eV (2.1%), which passes the limit of 3% that was set beforehand, as do its trends."], "agreement": {"margin": 0.05, "all methods": {"on_each_pair's_order": {"agree": 3, "disagree": 0}}, "PBE0-D3(BJ) against ωB97M-V": {"on_each_pair's_order": {"agree": 3, "disagree": 0}, "mean_difference": 0.12, "mean_absolute_difference_as_percent_of_the_mean_size": 0.9}, "r²SCAN-D4 against ωB97M-V": {"on_each_pair's_order": {"agree": 3, "disagree": 0}, "mean_difference": 0.163, "mean_absolute_difference_as_percent_of_the_mean_size": 1.3}, "B2GP-PLYP-D3(BJ) against ωB97M-V": {"on_each_pair's_order": {"agree": 3, "disagree": 0}, "mean_difference": -0.01, "mean_absolute_difference_as_percent_of_the_mean_size": 0.1}, "CCSD(T) against ωB97M-V": {"on_each_pair's_order": {"agree": 3, "disagree": 0}, "mean_difference": 0.0667, "mean_absolute_difference_as_percent_of_the_mean_size": 0.5}}}, {"quantity": "the threshold at 0 K of dissociative attachment, with the electron on what remains, in eV"}]}